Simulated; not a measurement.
{"series": "Zr on Mg's site in different crystals", "what_changes": "the host, in order of its band gap", "about": "These values are gathered from the members' own records, and the series may have further members that aren't given here. A pair of members is compared in the methods that have both. The methods disagree on it if two put it in opposite orders, each by more than any stated margin, and it's otherwise too close to tell if one is within that margin. Signs are counted likewise. A percentage is null where the mean size is within the margin. Agreement between methods doesn't show that they're right.", "quantities": [{"quantity": "the donor level, at which it stops being positive, in eV below the conduction-band bottom", "methods_and_checks": ["Each member is one guest atom in a supercell at one k-point, corrected for the cell's size, and usually by a larger cell in r²SCAN, which in narrow gaps has four. With VASP its structures were searched for in PBEsol and relaxed in r²SCAN, with rVV10 where that is named. The hybrids HSE06 and DD-RSH-CAM, in our DFT code, start mainly from those and from each other's, and r²SCAN's levels are set against HSE06's band edges, so the three aren't independent. Spin–orbit coupling is left out. Where an element has several sites, members may be on different ones. A value that isn't settled is left out, and the members' own records have further doubts. On 104 measured levels r²SCAN was 14% of the gap off on average, which passed our mark. It missed on 3d metals on a site and in Ge. On 105 measured levels HSE06 was 13% of the gap off on average, which passed our mark. It missed on 3d metals on a site, on interstitials and in Ge. On 98 measured levels DD-RSH-CAM was 16% of the gap off on average, which passed our mark. It missed on 3d metals on a site, on interstitials, in Ge, on single acceptors, on interstitial hydrogen and on 3d metals. The tests of the method as it's run here weren't blind: the calculation, and our rules for which values count, were refined after results on those cases had been seen, though nothing was fitted to them. In earlier blind tests against measurement, all three passed our mark on hydrogen and missed it on single donors, and r²SCAN passed it on 3d metals and missed it on single acceptors. A level in the gap is never negative, so the tally of signs says nothing here."], "members": [{"member": "MgZn7Se8 (F-43m)", "r²SCAN": 0.18, "HSE06": 0.12, "DD-RSH-CAM": 0.5}, {"member": "MgZn3Se4 (P-43m)", "r²SCAN": 0.27, "HSE06": 0.22, "DD-RSH-CAM": 0.61}, {"member": "Mg3CdTe4 (P-43m)", "r²SCAN+rVV10": 0.8, "HSE06": 0.81, "DD-RSH-CAM": 1.17}, {"member": "MgZnSe2 (P-4m2)", "r²SCAN+rVV10": 0.36, "HSE06": 0.3, "DD-RSH-CAM": 0.72}, {"member": "MgZnO2 (Pmc2_1)", "note": "None is counted, though there may be one, in r²SCAN. It isn't settled in HSE06 and DD-RSH-CAM."}, {"member": "MgO (Fm-3m)", "r²SCAN": 0.65, "HSE06": 0.68, "DD-RSH-CAM": 1.26}, {"member": "MgAl2O4 (Fd-3m)", "r²SCAN": 0.65, "HSE06": 0.69, "DD-RSH-CAM": 1.42}, {"member": "MgF2 (P4_2/mnm)", "r²SCAN": 1.68, "HSE06": 1.55, "DD-RSH-CAM": 3.12}], "agreement": {"margin": 0.05, "all methods": {"on_each_member's_sign": {"agree": 7, "disagree": 0}, "on_each_pair's_order": {"agree": 18, "disagree": 2, "too_close_to_tell": 1}}, "DD-RSH-CAM against HSE06": {"on_each_member's_sign": {"agree": 7, "disagree": 0}, "on_each_pair's_order": {"agree": 18, "disagree": 2, "too_close_to_tell": 1}, "mean_difference": 0.633, "mean_absolute_difference_as_percent_of_the_mean_size": 101.4, "mean_absolute_difference_in_changes_between_members_as_percent_of_their_mean_size": 77.1}, "r²SCAN against HSE06": {"on_each_member's_sign": {"agree": 5, "disagree": 0}, "on_each_pair's_order": {"agree": 9, "disagree": 0, "too_close_to_tell": 1}, "mean_difference": 0.034, "mean_absolute_difference_as_percent_of_the_mean_size": 9.5, "mean_absolute_difference_in_changes_between_members_as_percent_of_their_mean_size": 12.9}, "r²SCAN+rVV10 against HSE06": {"on_each_member's_sign": {"agree": 2, "disagree": 0}, "on_each_pair's_order": {"agree": 1, "disagree": 0}, "mean_difference": 0.025, "mean_absolute_difference_as_percent_of_the_mean_size": 6.3, "mean_absolute_difference_in_changes_between_members_as_percent_of_their_mean_size": 13.7}}}, {"quantity": "the acceptor level, at which it turns negative, in eV above the valence-band top", "methods_and_checks": ["Each member is one guest atom in a supercell at one k-point, corrected for the cell's size, and usually by a larger cell in r²SCAN, which in narrow gaps has four. With VASP its structures were searched for in PBEsol and relaxed in r²SCAN, with rVV10 where that is named. The hybrids HSE06 and DD-RSH-CAM, in our DFT code, start mainly from those and from each other's, and r²SCAN's levels are set against HSE06's band edges, so the three aren't independent. Spin–orbit coupling is left out. Where an element has several sites, members may be on different ones. A value that isn't settled is left out, and the members' own records have further doubts. On 104 measured levels r²SCAN was 14% of the gap off on average, which passed our mark. It missed on 3d metals on a site and in Ge. On 105 measured levels HSE06 was 13% of the gap off on average, which passed our mark. It missed on 3d metals on a site, on interstitials and in Ge. On 98 measured levels DD-RSH-CAM was 16% of the gap off on average, which passed our mark. It missed on 3d metals on a site, on interstitials, in Ge, on single acceptors, on interstitial hydrogen and on 3d metals. The tests of the method as it's run here weren't blind: the calculation, and our rules for which values count, were refined after results on those cases had been seen, though nothing was fitted to them. In earlier blind tests against measurement, all three passed our mark on hydrogen and missed it on single donors, and r²SCAN passed it on 3d metals and missed it on single acceptors. A level in the gap is never negative, so the tally of signs says nothing here."], "members": [{"member": "MgZn7Se8 (F-43m)", "note": "None is counted, though there may be one, in each method."}, {"member": "MgZn3Se4 (P-43m)", "note": "None was found in each method."}, {"member": "Mg3CdTe4 (P-43m)", "note": "None was found in each method."}, {"member": "MgZnSe2 (P-4m2)", "note": "None was found in each method."}, {"member": "MgZnO2 (Pmc2_1)", "note": "None is counted, though there may be one, in r²SCAN. It isn't settled in HSE06 and DD-RSH-CAM."}, {"member": "MgO (Fm-3m)", "note": "None was found in r²SCAN and HSE06.", "DD-RSH-CAM": 8.18}, {"member": "MgAl2O4 (Fd-3m)", "note": "None is counted, though there may be one, in each method."}, {"member": "MgF2 (P4_2/mnm)", "note": "It is (0/−2) in DD-RSH-CAM. None was found in r²SCAN and HSE06.", "DD-RSH-CAM": 13.27}]}, {"quantity": "formation energy from the elements at 0 K, with the Fermi level in mid-gap, in eV", "methods_and_checks": ["The guest comes from its element at 0 K, and any atom that it replaces returns to its own, so no compound limits their chemical potentials. The Fermi level is in the middle of HSE06's gap, and each method has its own lowest charge there. The elements have r²SCAN's structures and magnetic orders in each method, but for weak moments and moves worth under 0.05 eV, and any change that r²SCAN found in a larger supercell is added in each. Unless it's noted otherwise, the r²SCAN and rev-vdW-DF2 values are VASP's, shifted by our DFT code's difference from it on single points in r²SCAN. The HSE06 value comes from the same code and supercells as its levels, with no dispersion forces. The rev-vdW-DF2 value comes from single points in VASP on r²SCAN's structures and spins, at each charge within 0.5 eV of the lowest in r²SCAN. HSE06's and rev-vdW-DF2's formation energies haven't been checked against measurements."], "members": [{"member": "MgZn7Se8 (F-43m)", "note": "HSE06's value rests on elemental Zr, and a hybrid is poorly suited to a metal with partly filled d bands.", "r²SCAN": 0.93, "HSE06": 0.93, "rev-vdW-DF2": 1.06}, {"member": "MgZn3Se4 (P-43m)", "note": "HSE06's value rests on elemental Zr, and a hybrid is poorly suited to a metal with partly filled d bands.", "r²SCAN": 0.89, "HSE06": 0.89, "rev-vdW-DF2": 1.02}, {"member": "Mg3CdTe4 (P-43m)", "note": "HSE06's value rests on elemental Zr, and a hybrid is poorly suited to a metal with partly filled d bands.", "r²SCAN+rVV10": 1.45, "HSE06": 1.38, "rev-vdW-DF2": 1.69}, {"member": "MgZnSe2 (P-4m2)", "note": "HSE06's value rests on elemental Zr, and a hybrid is poorly suited to a metal with partly filled d bands.", "r²SCAN+rVV10": 0.96, "HSE06": 0.92, "rev-vdW-DF2": 1.06}, {"member": "MgZnO2 (Pmc2_1)", "note": "HSE06's value rests on elemental Zr, and a hybrid is poorly suited to a metal with partly filled d bands.", "r²SCAN": -2.62, "HSE06": -2.71, "rev-vdW-DF2": -2.35}, {"member": "MgO (Fm-3m)", "note": "HSE06's value rests on elemental Zr, and a hybrid is poorly suited to a metal with partly filled d bands.", "r²SCAN": -0.32, "HSE06": -0.43, "rev-vdW-DF2": -0.11}, {"member": "MgAl2O4 (Fd-3m)", "note": "HSE06's value rests on elemental Zr, and a hybrid is poorly suited to a metal with partly filled d bands.", "r²SCAN": 0.17, "HSE06": 0.16, "rev-vdW-DF2": 0.41}, {"member": "MgF2 (P4_2/mnm)", "note": "HSE06's value rests on elemental Zr, and a hybrid is poorly suited to a metal with partly filled d bands.", "r²SCAN": 0.33, "HSE06": 0.21, "rev-vdW-DF2": 0.55}], "agreement": {"margin": 0.1, "all methods": {"on_each_member's_sign": {"agree": 8, "disagree": 0}, "on_each_pair's_order": {"agree": 24, "disagree": 0, "too_close_to_tell": 4}}, "rev-vdW-DF2 against HSE06": {"on_each_member's_sign": {"agree": 8, "disagree": 0}, "on_each_pair's_order": {"agree": 24, "disagree": 0, "too_close_to_tell": 4}, "mean_difference": 0.247, "mean_absolute_difference_as_percent_of_the_mean_size": 26.0, "mean_absolute_difference_in_changes_between_members_as_percent_of_their_mean_size": 8.5}, "r²SCAN against HSE06": {"on_each_member's_sign": {"agree": 6, "disagree": 0}, "on_each_pair's_order": {"agree": 13, "disagree": 0, "too_close_to_tell": 2}, "mean_difference": 0.055, "mean_absolute_difference_as_percent_of_the_mean_size": 6.2, "mean_absolute_difference_in_changes_between_members_as_percent_of_their_mean_size": 4.5}, "r²SCAN+rVV10 against HSE06": {"on_each_member's_sign": {"agree": 2, "disagree": 0}, "on_each_pair's_order": {"agree": 1, "disagree": 0}, "mean_difference": 0.055, "mean_absolute_difference_as_percent_of_the_mean_size": 4.8, "mean_absolute_difference_in_changes_between_members_as_percent_of_their_mean_size": 6.5}}}]}